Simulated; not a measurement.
{"formula": "Pd8AuP2", "space_group": "C2/m", "property": "electric field gradients and quadrupole couplings", "method": {"name": "r²SCAN", "program": "dft", "known_error": "These runs use's own PAW data, which differ from the ground state's."}, "notes": ["The gradients are for atoms at rest. Vzz is the tensor's principal value of largest size. A coupling is the size of eQVzz/h, for the isotope's tabulated quadrupole moment Q (Stone, IAEA, INDC(NDS)-0833, 2021). A site's number counts its element's sites in the structure's order.", "Spin–orbit coupling is left out, which can move the gradients at and beside Au. In our tests it moved some heavy elements' by next to nothing, and Bi's in Bi₂Se₃ by over half."], "caution": "Some of these results are doubtful; see the notes after them.", "structure": {"cell": {"a": 7.278, "b": 10.751, "c": 4.405, "beta": 104.19}, "sites": [["Pd", "4g", 0, 0.2513, 0], ["Pd", "4i", 0.3873, 0, 0.1966], ["Pd", "8j", 0.1969, 0.1306, 0.5905], ["Au", "2a", 0, 0, 0], ["P", "4h", 0, 0.3218, 0.5]], "relaxed_in": "r²SCAN", "starting_structure": "a calculated one from the Alexandria database"}, "values": {"sites": {"Pd1": {"Vzz_1e21_V_per_m2": null}, "Pd2": {"Vzz_1e21_V_per_m2": null}, "Pd3": {"Vzz_1e21_V_per_m2": null}, "Au": {"Vzz_1e21_V_per_m2": -2.06, "asymmetry": 0.34, "Vzz_axis": "along b (towards a neighbouring Pd)", "isotope": "197Au", "quadrupole_coupling_size_MHz": 27.3, "highest_NQR_line_MHz": 13.9}, "P": {"Vzz_1e21_V_per_m2": -1.87, "asymmetry": 0.72}}}, "ground_state": {"method": "r²SCAN", "program": "dft", "energy_above_hull_meV_per_atom": 15, "magnetic_order": "none"}, "notes_on_the_results": {"notes": ["In 10²¹ V/m², Vzz comes out as +4.85 (asymmetry 0.08) at Pd1, +6.62 (asymmetry 0.85) at Pd2 and +4.24 (asymmetry 0.74) at Pd3. That isn't given as a value, since it's what is left of large parts that cancel, on which our codes have disagreed.", "By Löwdin's projections in the DFT code, Au's d orbitals hold 9.76 electrons, and dxy + dx²−y² − (dxz + dyz)/2 − dz² is +0.01, with z along the axis of Vzz. These counts move charge from anions to cations, so they compare only between sites with like neighbours, and to about 0.03 electron. A positive imbalance makes Vzz more positive, but uneven p orbitals, which aren't counted, often outweigh it.", "The gradient at Au is less sure than the known error says. Those of linear gold(I) were 11 to 38% too small, and those of square-planar gold(III) up to 1.9 mm/s off, most of all where the measured one is near zero.", "At P, a coarser mesh of k-points may change the gradient by up to a quarter, or by 0.04 × 10²¹ V/m² where it is small.", "Where the asymmetry is near 1, Vzz's sign and axis say little."]}, "run_times": {"this_property": ["r²SCAN single point with electric field gradients (11 atoms, 1,296 k-points): 54 s on 16 vCPUs (Intel Xeon).", "r²SCAN single point with electric field gradients on a coarser k-mesh as a check (11 atoms, 588 k-points): 78 s on 4 vCPUs (Intel Xeon).", "r²SCAN single point (11 atoms, 588 k-points): 26 s on 16 vCPUs (AMD EPYC).", "Together these used 27 vCPU-minutes."]}}